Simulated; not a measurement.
{"formula": "RbIn5S8", "space_group": "C2/m", "property": "point defect", "of": {"defect": "interstitial H"}, "method": {"name": "HSE06 supercell at one k-point, with the atoms held where r²SCAN left them after a search in PBEsol, and corrected for its size", "program": "VASP 6.6.1, with our DFT code for the band gap and the permittivities, and pydefect 0.10.1 for the correction"}, "notes": ["Charges from +1 to −1 were calculated, in a supercell of 56 atoms whose images lie 11.2 Å apart. There, at one mean-value k-point, away from Γ, VASP relaxed twelve defect structures with PBEsol, and then, with r²SCAN, the best at each charge that the defect held. A relaxation stops, often at its first step in the second functional, once it is predicted to gain under 4 meV more in the first or 8 meV in the second, and that gain is counted. One that runs out of steps may have up to 50 meV left. The size correction (after Kumagai and Oba) uses a static permittivity of 16 to 29 by axis.", "Only its likeliest places were calculated, so a lower one may have been missed. Only the nearest neighbours are listed, so longer bonds may be left out.", "A shallow level's depth isn't the hybrid's own, since the model takes its mass and permittivity from the study in r²SCAN.", "The remaining notes are on the crystal's structure and ground state.", "The gap in r²SCAN is typically 20 to 30% too narrow, by our tests."], "structure": {"cell": {"a": 19.122, "b": 3.883, "c": 9.346, "beta": 103.11}, "sites": [["Rb", "2a", 0, 0, 0], ["In", "2d", 0, 0.5, 0.5], ["In", "4i", 0.1484, 0, 0.4224], ["In", "4i", 0.2111, 0, 0.8389], ["S", "4i", 0.0837, 0, 0.6313], ["S", "4i", 0.2634, 0, 0.3469], ["S", "4i", 0.3345, 0, 0.0209], ["S", "4i", 0.4264, 0, 0.705]], "relaxed_in": "r²SCAN", "starting_structure": "a calculated one from the Materials Project"}, "values": {"host_band_gap_eV": 2.33, "stable_charges": [1, 0], "further_charges_may_be_stable": true, "transition_levels": [{"charges": "+1/0", "above_valence_band_eV": 2.33, "below_conduction_band_eV": 0.0, "kind": "shallow donor"}]}, "ground_state": {"method": "r²SCAN", "program": "our DFT code", "energy_above_hull_meV_per_atom": 0, "magnetic_order": "none"}, "notes_on_the_results": {"notes": ["VASP then ran HSE06 on three of the defect's structures and on the perfect cell, with the atoms held. Those are the states that were stable in r²SCAN or might become so, and the hybrid hasn't tested any other charge. The valence-band top is the perfect cell's highest level, moved by r²SCAN's step from its k-point to the true top, and the gap of 2.3 eV is HSE06's by our DFT code.", "As the Fermi level rises through the gap, the defect's charge goes from +1 to 0. (+1/0) is shallow: no deeper state of its electron was found, and a hydrogen-like model with a calculated band mass of 0.21 free-electron masses binds it by under 0.01 eV. No negative state was found to be stable in the gap (but no starting structure put a second electron into the first one's distortion).", "Counting from the valence-band top, the study from r²SCAN's energies, in the same gap, has (+1/0) at 2.16 eV. That study's energy at a charge of 0 isn't plain r²SCAN's, whose self-interaction tends to spread a carrier. The trapped electron's energy is taken from its orbital, as calculated in the same structure without that carrier. Not all of that study's levels are settled.", "At a charge of +1, it has 1 S at 1.36 Å."], "on_the_method": {"known_error": "This sort of defect wasn't checked systematically, but donors' levels deeper than 0.1 eV were 0.3 eV from measured ones on average, and anion vacancies' 0.5 eV."}}, "run_times": {"this_property": ["Our DFT code, r²SCAN single point (14 atoms, 24 k-points): 11 s on 4 vCPUs (Intel Xeon).", "Our DFT code, HSE06 single point with band energies (14 atoms, 36 k-points, bands at 3 k-points): 2.3 min on 16 vCPUs (Intel Xeon).", "Our DFT code, r²SCAN single point with band energies (14 atoms, 60 k-points, bands at 4 k-points): 16 s on 4 vCPUs (Intel Xeon).", "Our DFT code, r²SCAN DFPT Γ-point phonons, permittivity and Born charges with their ground state (14 atoms, 60 k-points, further k-points of its own for the field's response): 54 s on 16 vCPUs (AMD EPYC).", "Our DFT code, r²SCAN DFPT Γ-point phonons with their ground state (14 atoms, 192 k-points): 65 s on 16 vCPUs (AMD EPYC).", "pydefect, finite-size charge corrections, 17 runs: 2 to 3 s each on 4 vCPUs, summing to 35 s.", "Its runs, timed or not, include those on the perfect crystal, and the semilocal search for the defect's structures."]}}